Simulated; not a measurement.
{"formula": "Y5Sn3", "space_group": "P6_3/mcm", "property": "a calculation that gave no result", "of": "relaxed structure and ground state", "method": {"name": "SCAN", "program": "VASP 6.6.1", "in_general": "The crystal is relaxed with density functional theory in VASP, a plane-wave PAW code, using SCAN, a meta-GGA functional, with spin. DFT starts from a learned potential's guess (PET-MAD or PET-OMat) where that lies near the starting structure, and from the starting structure too where the guess goes far. A few collinear magnetic orders are tried wherever a moment survives, and the relaxation keeps the starting symmetry unless such an order lowers it. All this is at 0 K, for perfectly ordered crystals, without zero-point energy, spin–orbit coupling, a Hubbard U or long-range dispersion forces. VASP gives the energies, forces and stresses, and our own optimiser moves the atoms and the cell, with the stress corrected for the finite cutoff."}, "notes": ["Its times may leave out other runs that it had begun."], "structure": {"relaxed_in": null, "starting_structure": "a measured one from the Crystallography Open Database", "before_relaxation": {"space_group": "P6_3/mcm", "cell": {"a": 8.902, "c": 6.536}, "sites": [["Y", "4d", "1/3", "2/3", 0], ["Y", "6g", 0.25, 0, 0.25], ["Sn", "6g", 0.61, 0, 0.25]]}}, "notes_on_the_results": {"notes": ["The electrons did not reach self-consistency."]}, "run_times": {"this_calculation": ["VASP, SCAN single point (16 atoms, 12 k-points, spin-polarised, light settings): 38 min on 4 vCPUs (Intel Xeon).", "The learned potential PET-OMat, finite-difference Hessian to precondition DFT's relaxation (16 atoms): 17 s on 4 vCPUs (Intel Xeon).", "VASP, SCAN relaxation, with its SCF unconverged, 2 runs (16 atoms, 80 k-points, spin-polarised): 3.5 to 4.2 h each on 16 vCPUs (AMD EPYC).", "VASP, check of an input that wasn't run, unfinished: 2 s on 16 vCPUs (AMD EPYC).", "Together these used 125 vCPU-hours."]}}